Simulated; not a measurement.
{"formula": "Pb2V3O9", "space_group": "Cc", "property": "magnetic ordering temperature, exchange couplings and magnons", "method": {"name": "r²SCAN+U (U = 1 eV on V) fit to collinear orders' energies, with a classical Monte Carlo", "program": "The DFT code and UppASD 6.0.2", "known_error": "On oxides and fluorides with a U it was mostly too low, and came within a quarter of the measured ordering temperature for 7 of 9 in our first test but only 1 of 11 in a second, where it gave 0.1 to 2 times the measured one, and it was far too high for a ferromagnetic iodide."}, "notes": ["The couplings are from the energies of collinear orders, with the relaxed crystal held. 13 runs were made, in cells of up to 56 atoms. The k-meshes have 12 to 24 points.", "The Curie–Weiss temperature is much rougher than an ordering temperature, and can have the wrong sign where couplings compete.", "A coupling's neighbours are the number of such pairs that an atom of its first site has, on average.", "With the same couplings, quantum spins S would have mean-field and Curie–Weiss temperatures (S + 1)/S times as large as these classical ones.", "With a U the couplings and magnons may still be too strong. Classical spins order too low, which can hide that in the temperature.", "An element's sites are numbered as they come in the structure.", "The values leave out spin–orbit coupling.", "The remaining notes are on the crystal's structure and ground state.", "r²SCAN+U can choose the wrong magnetic order, or give one to a crystal that really has none.", "A U can give moments to a compound with one d electron that really has none, as it does the metal SrVO₃, and VO₂, whose ions really pair."], "caution": "Some of these results are doubtful; see the notes after them.", "structure": {"cell": {"a": 7.636, "b": 16.373, "c": 7.039, "beta": 119.46}, "sites": [["Pb", "4a", 0.0112, 0.0473, 0.0304], ["Pb", "4a", 0, 0.3795, 0.5], ["V", "4a", 0.0477, 0.4197, 0.0172], ["V", "4a", 0.3284, 0.2554, 0.2998], ["V", "4a", 0.537, 0.3388, 1.0073], ["O", "4a", 0.1499, 0.0974, 0.7269], ["O", "4a", 0.2064, 0.4789, 0.9799], ["O", "4a", 0.1873, 0.3613, 0.2534], ["O", "4a", 0.2067, 0.2203, 0.4773], ["O", "4a", 0.3786, 0.275, 0.0497], ["O", "4a", 0.3898, 0.0179, 0.5479], ["O", "4a", 0.4067, 0.1412, 0.2843], ["O", "4a", 0.4166, 0.4003, 0.7841], ["O", "4a", 0.5408, 0.2868, 0.5082]], "relaxed_in": "r²SCAN+U (U = 1 eV on V)", "starting_structure": "a measured one from the Crystallography Open Database"}, "values": {"neel_temperature_K": 3.0, "mean_field_temperature_K": 7.3, "curie_weiss_temperature_K": -1.3, "model_keeps_the_order": true, "magnon_bandwidth_meV": 5.3, "fastest_magnon_speed_km_per_s": 2.1, "mean_spins_with_what_they_induce_μB": {"V2": 1.0}, "chief_couplings": [{"pair": "V2–V2", "distance_Å": 3.71, "neighbours": 2, "spins": "parallel", "J_meV": 0.38}, {"pair": "V2–V2", "distance_Å": 6.34, "neighbours": 2, "spins": "opposed", "J_meV": -0.57}, {"pair": "V2–V2", "distance_Å": 7.04, "neighbours": 2, "spins": "opposed", "J_meV": 0.01}]}, "ground_state": {"method": "r²SCAN+U", "program": "dft", "energy_above_hull_meV_per_atom": 5, "magnetic_order": "antiferromagnetic"}, "notes_on_the_results": {"notes": ["They are fitted to E = −Σ J e·e over pairs of unit vectors, so a positive J favours parallel spins. There are 5 couplings, out to 8.8 Å, which take in those of longer bonds. Of the couplings, 2 are too small to tell from none, and taken as none. The fit misses the energies by 0.01 meV per spin, where those energies span 1.9 meV per spin.", "All of one atom's couplings add up to: V2 +1.88 meV. In such a sum each counts as positive where it favours this order. In the model, parallel spins lie 1.1 meV per spin above this order, with the structure held.", "In the model this order is stable against every small turn, so no spiral, canting or other order lies lower.", "In one direction its order has next to no stiffness, since its layers or chains are hardly coupled or since couplings cancel, and a lone layer or chain of such spins never quite orders. So the Monte Carlo's figure is only an estimate: the temperature at which the order spreads across the finite sample that was simulated, or across one of its layers. Whether and where the real crystal orders would depend on its anisotropy and on quantum fluctuations, which are left out.", "The magnons are from linear spin-wave theory without anisotropy. The long waves' speed in the slowest direction couldn't be settled."]}, "run_times": {"this_property": ["r²SCAN+U single point, 13 runs (spin-polarised): from 13 s (28 atoms, 24 k-points) to 52 s (56 atoms, 18 k-points) on 16 vCPUs (AMD EPYC), summing to 7.7 min.", "UppASD, classical Heisenberg Monte Carlo temperature scan with the model's ground state and spin waves (4 spins and 12 couplings per cell, supercells of some thousands of spins): 63 s on 16 vCPUs (AMD EPYC).", "Together these used 2.3 vCPU-hours."]}}